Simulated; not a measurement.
{"film": "amorphous SiOₓ with x = 1.75", "guest": "Sr", "charge": "+2", "method": "Plane-wave PAW DFT in our DFT code, at Γ, in fixed periodic cells with one added atom of the guest. Many starts were proposed by a learned potential, and r²SCAN found every structure here, with a cutoff of 330 eV, coarse grids and a held total spin. Energies are single points at those structures, with a free spin and the program's search for lower electronic states, in r²SCAN, r²SCAN+rVV10 and PBEsol at 570 eV, and in HSE06 and DD-PBE0 at 510 eV. (The cutoffs are smooth, and the program's warnings quote their upper ends, 10% higher.) Another method may prefer another site, spin or path than r²SCAN's. DD-PBE0 is PBE0 with 1/ε∞ of exact exchange, here 0.43. A full shell with a wide gap was tested for a magnetic state only in r²SCAN. There is no spin–orbit coupling, and no thermal or zero-point term. A cell's highest filled and lowest empty Kohn–Sham levels are given where they lie at the guest, shifted for its images, which can put them outside the gap.", "cells": "The film is modelled by 5 periodic cells, with no surface, which were chosen from 12 for a low energy and a wide gap. Each was built from chosen groups, with no dangling bond, by Wooten, Winer and Weaire's bond switching on our own rough springs, at a chosen 2.2 g/cm³, so its chemistry is assumed, and a deposited film has more defects. The learned potential PET-MAD-S 1.6 then relaxed each, with or without a brief anneal, and kept whichever of 30 or more local disturbances lowered it, and r²SCAN+rVV10 relaxed it to zero stress. This record uses 2 of them.", "check_against_measurements": "This film and charge haven't been checked. In the method's main check, which it missed, singly charged ions' barriers in SiO₂ and As₂Se₃ were about a quarter too low. Six looser comparisons were from 56% too low to 31% too high, and four disputed or doubtful measurements were missed by factors of 2 to 9.", "known_errors": "Cells' barriers scatter by a median 21% of their mean. A missed chain leaves a barrier too high, and a missed site too low. Searched twice as hard from another seed, 11 barriers under 2.8 eV moved by a mean of 7% (37% at worst). Higher ones are usually too high: 11 moved by a mean of 12% (39% at worst), mostly downwards. The RPA, at r²SCAN's structures, differed from 113 full shells' barriers by a mean of 4%, and VASP's r²SCAN from 14 barriers by 1%. In cells four times as large, 9 barriers at charge +1 moved by a mean of 1.4%, and 3 other saddles weren't found again. Real films have rarer and deeper traps, and other defects, than a few small cells do.", "film_alone": {"atoms_in_a_cell": {"Si": 40, "O": 70}, "density_g_per_cm3": 2.28, "r²SCAN_permittivity_at_Γ_as_a_median_of_three_cells": {"static": 4.16, "optical": 2.35}, "gap_at_Γ_eV": {"r²SCAN": 4.88, "r²SCAN+rVV10": 4.83, "PBEsol": 4.38, "HSE06": 5.78, "DD-PBE0": 8.06}}, "definitions": "A cell's barrier is the highest top on the lowest chain of hops found that takes the guest from its lowest site to a site at least 10 Å away, and counts from the lowest site. The search, in r²SCAN, pulled the guest from the low sites in many directions, ran elastic bands between some of them, converged the saddles that mattered, and relaxed to both sides of each. The other methods were run only at the first site and r²SCAN's one or two highest tops, so they can miss their own highest. It's that atom's own barrier, with no field and no other defect. The charge is the whole cell's, and the barrier has no correction for its images. The film's strain energy is that of its atoms as they stand, with the guest taken away, over the untouched film. Its lasting change compares the last site with the first, each emptied and relaxed. Two of the film's atoms count as bonded up to 0.33 Å over their covalent radii's sum, unless both are Si, Ge, B or P and they share two or more N, O or C neighbours. A bond is listed as broken or made only if their distance also changes by over 0.5 Å, and a metal's contacts with metals, Si or Ge aren't listed.", "this_charge's_mean_energy_over_the_stablest_at_mid-gap_eV": {"r²SCAN": 0.0, "HSE06": 0.0}, "mean_barrier_eV": {"r²SCAN": 1.37, "r²SCAN+rVV10": 1.39, "PBEsol": 1.28, "HSE06": 1.32, "DD-PBE0": 1.33}, "methods_spread_percent_of_r²SCAN's": 8, "methods_agree_on_the_cells'_order": true, "rates": {"about": "log₁₀ of the rate a second of such a move, from each method's mean barrier, with an assumed prefactor of 10¹³ a second, no field, and the film and the charge unchanged. An error of 0.2 eV is 1.5 powers of ten at 400 °C.", "100 °C": {"r²SCAN": -5.5, "r²SCAN+rVV10": -5.8, "PBEsol": -4.3, "HSE06": -4.8, "DD-PBE0": -5.0, "r²SCAN's_slowest_and_fastest_cells": [-6.7, -4.4]}, "400 °C": {"r²SCAN": 2.7, "r²SCAN+rVV10": 2.6, "PBEsol": 3.4, "HSE06": 3.1, "DD-PBE0": 3.0, "r²SCAN's_slowest_and_fastest_cells": [2.1, 3.3]}}, "by_cell": {"cell 1": {"search": "131 pulls and 7 bands met 26 sites and 4 converged saddles, in 2,495 force calls, until nothing was left to try.", "barrier_eV": {"r²SCAN": 1.46, "r²SCAN+rVV10": 1.47, "PBEsol": 1.31, "HSE06": 1.4, "DD-PBE0": 1.41}, "r²SCAN": {"lowest_site": {"film's_bonds_changed": "none", "neighbours_Å": "O 2.50, O 2.52, O 2.62, O 2.68, O 2.77, O 2.81, O 2.85", "cell's_moment_μB": 0, "film's_strain_energy_eV": 1.2, "atoms_within_3.6_Å_of_the_guest_xyz": "O 2.02 0.08 -1.47; O 0.07 -0.93 2.34; O -2.00 1.61 -0.52; O -0.83 -0.98 -2.35; O -1.24 -2.36 0.74; O 0.96 2.62 0.33; O 1.11 -2.29 -1.29; Si -1.34 -1.82 2.30; O 0.35 1.30 -2.98; O -2.41 1.13 1.94; Si -2.13 2.39 0.96; Si 2.49 -1.48 -1.67; Si -0.22 -2.52 -2.24; Si 1.87 1.43 -2.44; Si -0.88 0.32 -3.38"}, "highest_top": {"distance_from_the_lowest_site_Å": 3.9, "film's_bonds_changed_since_then": "none", "neighbours_Å": "O 2.37, O 2.42, O 2.45, O 2.60, O 2.61, O 2.99", "cell's_moment_μB": 0, "lowest_empty_level": {"over_the_film's_valence_edge_eV": 3.0, "share_on_the_guest": 0.35}, "film's_strain_energy_eV": 1.89, "atoms_within_3.6_Å_of_the_guest_xyz": "O -1.06 0.80 -1.96; O -1.10 -1.56 1.48; O 1.34 1.56 -1.34; O 1.38 -1.12 1.89; O 2.18 1.08 0.95; Si -0.06 -1.09 2.67; O -0.30 0.49 2.93; Si 0.14 1.86 -2.41; Si 2.48 2.18 -0.26; Si 2.72 -0.14 1.92; O -3.32 0.64 0.35; Si -2.54 -2.30 1.04; O -2.09 2.12 2.00"}, "hops": [{"top_eV": 1.46, "neighbours_at_the_top_Å": "O 2.37, O 2.42, O 2.45, O 2.60, O 2.61, O 2.99", "next_site_eV": 0.15, "neighbours_there_Å": "O 2.57, O 2.63, O 2.67, O 2.72, O 2.79, O 3.04", "guest_moves_Å": 5.4, "film's_largest_move_Å": 0.3, "lesser_sites_passed": 2}, {"top_eV": 0.37, "neighbours_at_the_top_Å": "O 2.54, O 2.65, O 2.70, O 2.73", "next_site_eV": 0.02, "neighbours_there_Å": "O 2.59, O 2.62, O 2.66, O 2.83, O 3.03, O 3.06, O 3.08, O 3.16", "guest_moves_Å": 2.7, "film's_largest_move_Å": 0.3}, {"top_eV": 0.98, "neighbours_at_the_top_Å": "O 2.37, O 2.48, O 2.50, O 2.57, O 2.78", "next_site_eV": 0.25, "neighbours_there_Å": "O 2.49, O 2.54, O 2.62, O 2.72, O 2.79, O 2.82", "guest_moves_Å": 3.7, "film's_largest_move_Å": 0.3}], "film's_bonds_changed_at_the_end": "none", "lasting_change_in_the_film_eV": 0.0}}, "cell 2": {"search": "139 pulls and 6 bands met 25 sites and 8 converged saddles, in 4,178 force calls, of which the last 3,594 gained little or nothing.", "barrier_eV": {"r²SCAN": 1.29, "r²SCAN+rVV10": 1.32, "PBEsol": 1.26, "HSE06": 1.24, "DD-PBE0": 1.24}, "r²SCAN": {"lowest_site": {"film's_bonds_changed": "none", "neighbours_Å": "O 2.59, O 2.69, O 2.72, O 2.80, O 2.93, O 2.95, O 3.05", "cell's_moment_μB": 0, "film's_strain_energy_eV": 1.22, "atoms_within_3.6_Å_of_the_guest_xyz": "O 2.15 -0.14 -1.43; O -0.81 -0.09 -2.57; O 1.76 -2.07 0.02; O 0.72 2.69 0.25; O 1.34 1.15 2.34; O -2.72 -0.68 -0.92; O -0.97 2.01 2.07; Si 0.56 2.55 1.88; Si -2.11 -1.12 -2.39; Si 2.85 -1.61 -1.13; O 1.66 2.42 -2.03"}, "highest_top": {"distance_from_the_lowest_site_Å": 6.9, "film's_bonds_changed_since_then": "none", "neighbours_Å": "O 2.48, O 2.60, O 2.83, O 3.01", "cell's_moment_μB": 0, "lowest_empty_level": {"over_the_film's_valence_edge_eV": 2.25, "share_on_the_guest": 0.54}, "film's_strain_energy_eV": 1.17, "atoms_within_3.6_Å_of_the_guest_xyz": "O -0.78 1.71 -1.62; O 1.70 1.44 -1.34; O 2.76 -0.57 -0.27; O -2.81 0.36 -1.01; Si 0.62 2.52 -1.97; O -2.73 1.39 1.29; Si 3.15 0.99 -0.66; Si -2.19 1.11 -2.33"}, "hops": [{"top_eV": 1.29, "neighbours_at_the_top_Å": "O 2.48, O 2.60, O 2.83, O 3.01", "next_site_eV": 0.45, "neighbours_there_Å": "O 2.53, O 2.60, O 2.63, O 2.65, O 2.72, O 2.90", "guest_moves_Å": 8.0, "film's_largest_move_Å": 0.3, "lesser_sites_passed": 2}, {"top_eV": 0.95, "neighbours_at_the_top_Å": "O 2.50, O 2.65, O 2.72, O 2.82, O 3.10, O 3.16", "next_site_eV": 0.0, "neighbours_there_Å": "O 2.59, O 2.69, O 2.72, O 2.80, O 2.93, O 2.95, O 3.05", "guest_moves_Å": 5.8, "film's_largest_move_Å": 0.3}], "film's_bonds_changed_at_the_end": "none", "lasting_change_in_the_film_eV": 0.0}}}, "run_times": ["further relaxations at one charge, in r²SCAN at the searches' cutoff, in our DFT code, 2 runs (111 atoms): 50 to 63 s each on one H100.", "a stretch of the search for hops, in r²SCAN at the searches' cutoff, in our DFT code, 2 runs (111 atoms): 287 to 398 s each on one H100.", "single points in r²SCAN, with the search for lower states, in our DFT code, 4 runs (110 to 111 atoms): 94 to 315 s each on 8 vCPUs (AMD EPYC 9755).", "single points in r²SCAN, then r²SCAN+rVV10, then PBEsol, with the search for lower states, in our DFT code, 4 runs (111 atoms): 66 to 99 s each on 8 vCPUs (AMD EPYC 9755).", "single points in HSE06, then DD-PBE0, with the search for lower states, in our DFT code, 4 runs (111 atoms): 14 to 29 s each on one H100.", "relaxations of the film with the guest taken out, in r²SCAN at the searches' cutoff, in our DFT code, 2 runs (110 atoms): 141 to 215 s each on 4 vCPUs (AMD EPYC 9755)."]}